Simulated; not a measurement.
{"formula": "CaSc2Pd9", "space_group": "P4/mmm", "property": "relaxed structure and formation energy", "method": {"name": "r²SCAN", "program": "dft", "known_error": "On alloys and other crystals with few anions or none in our tests, it missed measured formation enthalpies by 0.05 eV per atom and volumes by 1.5% on average. Its competing phases and elements may have used any of our builds. Put on one zero, their energies agreed within 0.13 meV per atom in nine of ten, but about one magnetic run in fifty ended in another state."}, "notes": ["A learned potential took the relaxation's first steps, and DFT finished it. No distortion of lower symmetry was looked for, except any that an order of spins or orbitals brings, so the crystal may be unstable against one.", "The hull is built from a list of measured and predicted phases of these elements, in the same method. Most of those were relaxed by a learned potential and then loosely by DFT, which in a few left the potential's cell as it was.", "In our tests the cohesive energies of 22 transition metals missed by 0.4 eV per atom on average, and a compound carries its elements' errors in proportion.", "The states at the Fermi level are averaged over about 0.1 eV.", "A label such as Pd1 counts that element's sites, in the structure's order.", "The formation energy is relative to fcc Ca, hcp Sc (ferromagnetic in r²SCAN, unlike the real metal; the moments lower that metal by about 40 meV per Sc atom) and fcc Pd (ferromagnetic in r²SCAN, unlike the real metal; the moments lower that metal by about 10 meV per Pd atom).", "Our list of phases has no other structure of this formula, so none was compared."], "structure": {"cell": {"a": 4.015, "c": 12.031}, "sites": [["Ca", "1a", 0, 0, 0], ["Sc", "2g", 0, 0, 0.3361], ["Pd", "1c", 0.5, 0.5, 0], ["Pd", "2e", 0, 0.5, 0.5], ["Pd", "2h", 0.5, 0.5, 0.3376], ["Pd", "4i", 0, 0.5, 0.1768]], "relaxed_in": "r²SCAN", "before_relaxation": {"source": "a calculated one from the Alexandria database", "space_group": "P4/mmm", "cell": {"a": 4.054, "c": 12.116}, "sites": [["Ca", "1a", 0, 0, 0], ["Sc", "2g", 0, 0, 0.3361], ["Pd", "1c", 0.5, 0.5, 0], ["Pd", "2e", 0, 0.5, 0.5], ["Pd", "2h", 0.5, 0.5, 0.338], ["Pd", "4i", 0, 0.5, 0.177]]}}, "values": {"formation_energy_eV_per_atom": -0.751, "energy_above_hull_meV_per_atom": 17, "cohesive_energy_eV_per_atom": 4.67, "band_gap_eV": 0.0, "states_at_fermi_level_per_eV_per_atom": 0.67, "unenhanced_sommerfeld_coefficient_mJ_per_K2_per_mol_of_atoms": 1.58, "density_g_per_cm3": 9.31, "volume_Å3_per_atom": 16.16, "magnetic_order": "none", "dimensions_of_bonding": 3, "is_polar": false, "nearest_neighbours_Å": {"Sc–Pd": 2.77, "Pd–Pd": 2.79, "Ca–Pd": 2.84}, "neighbours": {"Ca": "12 Pd (4 at 2.84 and 8 at 2.93 Å) [cuboctahedron]", "Sc": "12 Pd (4 at 2.77, 4 at 2.81 and 4 at 2.84 Å) [cuboctahedron]", "Pd1": "4 Ca at 2.84 Å and 8 Pd at 2.93 Å [cuboctahedron]", "Pd2": "8 Pd (4 at 2.80 and 4 at 2.84 Å) and 4 Sc at 2.81 Å [cuboctahedron]", "Pd3": "8 Pd (4 at 2.79 and 4 at 2.80 Å) and 4 Sc at 2.84 Å [cuboctahedron]", "Pd4": "2 Sc at 2.77 Å, 8 Pd (2 at 2.79, 4 at 2.84 and 2 at 2.93 Å) and 2 Ca at 2.93 Å [cuboctahedron]"}, "shortest_distances_of_other_pairs_Å": {"Sc–Sc": 3.94}, "lowest_mixture_of_other_formulas": [{"formula": "ScPd3", "space_group": "Pm-3m", "share_of_atoms": 0.667, "formation_energy_eV_per_atom": -0.867, "structure_is_from": "the Materials Project"}, {"formula": "CaPd3", "space_group": "R-3m", "share_of_atoms": 0.333, "formation_energy_eV_per_atom": -0.571, "structure_is_by_analogy": true}], "energy_above_that_mixture_meV_per_atom": 17}, "notes_on_the_results": {"notes": ["No lower state came from starting with parallel spins."]}, "run_times": {"relaxation_and_ground_state": ["The learned potential PET-MAD, first guess at the structure, which DFT may not use (12 atoms): 19 s on 4 vCPUs (AMD EPYC).", "r²SCAN single point, 5 runs (12 atoms): from 10 s (144 k-points, light settings) to 25 s (432 k-points) on 4 vCPUs (AMD EPYC), summing to 80 s.", "r²SCAN relaxation (12 atoms, 243 k-points, 5 steps): 9 s on 16 vCPUs (AMD EPYC).", "r²SCAN single point with band energies (12 atoms, 256 k-points, bands at 115 k-points): 14 s on 16 vCPUs (AMD EPYC).", "Together these used 13 vCPU-minutes."]}}